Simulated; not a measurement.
{"formula": "Mg2Au3Bi", "space_group": "P4/mmm", "property": "Mössbauer parameters", "of": {"nucleus": "197Au"}, "method": {"name": "r²SCAN", "program": "dft", "known_error": "Those of linear gold(I) were 11 to 38% too small, and those of square-planar gold(III) up to 1.9 mm/s off, most of all where the measured one is near zero."}, "notes": ["Spin–orbit coupling is left out, which can move the gradients at and beside Au and Bi. In our tests it moved some heavy elements' by next to nothing, and Bi's in Bi₂Se₃ by over half.", "The line was fitted to shifts from −1.47 to +2.45 mm/s, so one outside that range may be further off."], "structure": {"cell": {"a": 3.383, "c": 10.356}, "sites": [["Mg", "2g", 0, 0, 0.1523], ["Au", "1c", 0.5, 0.5, 0], ["Au", "2h", 0.5, 0.5, 0.2902], ["Bi", "1b", 0, 0, 0.5]], "relaxed_in": "r²SCAN", "starting_structure": "a calculated one from the Alexandria database"}, "values": {"sites": {"Au1": {"isomer_shift_mm_per_s": null, "quadrupole_splitting_mm_per_s": -1.17, "Vzz_1e21_V_per_m2": -11.0, "asymmetry": 0, "Vzz_axis": "along c (towards a neighbouring Au)"}, "Au2": {"isomer_shift_mm_per_s": null, "quadrupole_splitting_mm_per_s": -0.79, "Vzz_1e21_V_per_m2": -7.48, "asymmetry": 0, "Vzz_axis": "along c (towards a neighbouring Au)"}}}, "ground_state": {"method": "r²SCAN", "program": "dft", "energy_above_hull_meV_per_atom": 81, "magnetic_order": "none"}, "notes_on_the_results": {"notes": ["The parameters are for atoms at rest. Velocities are for the γ ray of 77.3 keV. The splitting has the sign of eQVzz, for the ground level's tabulated quadrupole moment Q of +547 mb (Stone, IAEA, INDC(NDS)-0833, 2021). A site's number counts its element's sites in the structure's order.", "At Au1 the isomer shift comes out as +3.87 mm/s.", "At Au2 the isomer shift comes out as +3.92 mm/s.", "By Löwdin's projections in the DFT code, Au1's d orbitals hold 9.82 electrons, and dxy + dx²−y² − (dxz + dyz)/2 − dz² is +0.02, with z along the axis of Vzz; Au2's d orbitals hold 9.80 electrons, and dxy + dx²−y² − (dxz + dyz)/2 − dz² is +0.02, with z along the axis of Vzz. These counts move charge from anions to cations, so they compare only between sites with like neighbours, and to about 0.03 electron. A positive imbalance makes Vzz more positive, but uneven p orbitals, which aren't counted, often outweigh it.", "The isomer shift is against a source in Pt, from the density at the nucleus by a straight line that is fitted to the measured shifts of 12 sites. It misses those by nearly a fifth of their range, so the shift isn't given as a value."]}, "run_times": {"this_property": ["r²SCAN single point with electric field gradients (6 atoms, 3,380 k-points): 99 s on 4 vCPUs (Intel Xeon).", "r²SCAN single point with electric field gradients on a coarser k-mesh as a check (6 atoms, 1,536 k-points): 24 s on 4 vCPUs (Intel Xeon).", "r²SCAN single point (6 atoms, 726 k-points): 16 s on 4 vCPUs (AMD EPYC).", "Together these used 9.3 vCPU-minutes."]}}